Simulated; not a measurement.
{"material": "amorphous Si₁O₁.₄₅N₀.₃₆ on 3C-SiC", "family": "amorphous insulators on silicon, germanium and other cubic channels", "design": {"channel": "3C-SiC", "host": "Si", "guest": "Si", "share": 0.4, "nitrogen": 0.2}, "what": "band alignment of amorphous Si₁O₁.₄₅N₀.₃₆ and 3C-SiC(001), as the mean of 10 stacks", "method": "A stack is periodic, with two abrupt interfaces on 3C-SiC(001), and has no native oxide, interlayer, hydrogen or fixed charge. Both of the channel's faces end in Si. The insulator has just enough extra anions to take the electrons of the faces' cut bonds. The insulator was melted and quenched between the faces by the learned potential PET-MAD, with every mass set to 25 u, under restraints that keep the channel whole, its back bonds free of anions, the anions apart and the film unpolarised. Then r²SCAN relaxed it for up to about eight steps at one k-point, with the channel's inner planes held, and lined up the two sides by the potentials at their atoms. The insulator's edges are medians over 6 cells of the glass alone, which PET-MAD quenched and r²SCAN relaxed. They are from PBE0 with 1/ε∞ of exact exchange, in one snapshot of PET-MAD's zero-point and 300 K vibrations. The channel's edges are HSE06's at r²SCAN's lattice, with the valence edge raised as spin–orbit coupling raises r²SCAN's. The code is our DFT code, but for the channel's lattice and spin–orbit shift and the glass's ε∞, which are VASP's. The optical permittivity is from r²SCAN in VASP.", "check_against_measurements": {"summary": "This method failed its check, against internal photoemission from one group on 12 channels and photoemission from seven groups on silicon. Between channels, a change in the insulator's conduction edge over the channel's valence edge was 0.68 eV off (root mean square), where 0.5 was allowed and predicting no change gives 0.70. A change of insulator was 0.69 eV off for electrons, against 0.64, and 0.87 for holes, against 0.92. Without silica, both were about twice as far off as predicting no change. Against internal photoemission, the conduction edges of insulators other than silica lay 0.5 eV too low on silicon, on average, and 0.5 eV too high on germanium. Barriers for holes were 0.7 eV too high on average, and Al₂O₃'s and HfO₂'s on silicon 0.9 to 2.3 eV too high. Nine of the alloy channels weren't compared, SiGe among them. The channel's gap, which the barrier for electrons subtracts, is unchecked, as are the density, the permittivity and the bonds.", "properties": {}}, "caveats": ["The potential feels no long-range field, and it sets where the ions near the interface end up, and so the interface's dipole. Melting eight pairs again in r²SCAN moved their mean barriers by up to 0.7 eV, and the standard errors leave that out.", "A stack has a gap if r²SCAN gives it over 0.3 eV at its one k-point. The others are averaged in, and the mean is unsound if they are the majority.", "By our own rule, a cell is partly crystallised if its cations' strongest Bragg peak is over half a perfect crystal's. Glassy ones have 0.15 to 0.4 of it, and some lie between.", "The hybrid's gaps of these glasses can miss those of real films by about 2 eV either way. Silica's is 9.9 eV against a measured 8.9 (Afanas'ev and Stesmans, 2000)."], "against_photoemission": "This very pair wasn't compared. In the check's SiO₂ on 3C-SiC, the insulator's conduction edge over the channel's valence edge is within 0.1 eV of one group's measured value, and the barrier for holes is 1.09 eV above what follows from that group's gap of the insulator. Nitrogen moves the valence edge, and this design may miss by another amount.", "percent_of_stacks_with_a_gap": 80.0, "channel_gap_ev": 2.221, "values": {"electron_barrier_ev": 3.567, "hole_barrier_ev": 1.606, "insulator_gap_ev": 7.395, "density_g_cm3": 2.407, "optical_permittivity": 2.474}, "standard_errors_of_sampling": {"electron_barrier_ev": 0.238, "hole_barrier_ev": 0.223, "insulator_gap_ev": 0.195, "density_g_cm3": 0.061, "optical_permittivity": 0.042}, "standard_deviation_between_stacks_ev": 0.636, "with_the_glass_edges_from": {"r2scan": {"electron_barrier_ev": 2.89, "hole_barrier_ev": -0.299}, "hse06": {"electron_barrier_ev": 3.164, "hole_barrier_ev": 0.44}, "dielectric_dependent_pbe0_at_rest": {"electron_barrier_ev": 4.025, "hole_barrier_ev": 1.769}}, "partly_crystallised_but_counted_with_the_rest": {"stacks": "0 of 10", "cells_of_the_glass": "0 of 6"}, "definitions": "The barrier for holes is the channel's valence edge less the insulator's, and that for electrons is the insulator's conduction edge less the channel's. By our own rule, the glass's valence edge passes over one filled level for every 20 anions, which in oxides usually puts it 0.2 to 0.7 eV under the highest, and with nitrogen can put it further. Its conduction edge passes over up to as many empty levels that are spread over fewer than ten atoms.", "run_times": ["r²SCAN and HSE06 on the channel's crystal in our DFT code (8 atoms): 9 s on 16 vCPUs (AMD EPYC).", "melt, quench and vibrations of the glass with PET-MAD, 6 runs (121 atoms): 1,526 to 1,768 s each on 4 vCPUs (Intel Xeon).", "r²SCAN relaxation of the glass in our DFT code, 6 runs (121 atoms): 119 to 493 s each on 16 vCPUs (AMD EPYC, Intel Xeon).", "levels of the glass in our DFT code, once with HSE06 and twice with dielectric-dependent PBE0, 6 runs (121 atoms): 172 to 542 s each on 16 vCPUs (AMD EPYC, Intel Xeon).", "melt and quench of the insulator on the channel with PET-MAD, 10 runs (244 atoms): 633 to 1,886 s each on 16 vCPUs (AMD EPYC, Intel Xeon).", "r²SCAN relaxation of the stack in our DFT code, 10 runs (244 atoms): 61 to 197 s each on 16 vCPUs (AMD EPYC, Intel Xeon)."]}